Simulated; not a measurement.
{"formula": "KSn2P2", "space_group": "R-3m", "property": "optical response and colour of a metal", "method": {"name": "r²SCAN+rVV10", "program": "dft", "known_error": "In our tests on 21 metals, its reflectance near 633 nm missed the measured one by 4 percentage points in the median, but by 19 to 28 in copper, TiN and AuAl₂, and in an earlier test by 38 in VN."}, "notes": ["The spectrum is that of independent particles, without local fields or spin–orbit coupling. The free electrons' damping isn't calculated, but taken as 0.1 eV. The transitions between bands are smeared by 0.1 eV, and their lifetimes, which would smooth peaks and dips, are left out.", "A reflectance is a flat surface's at normal incidence, and the colour is that of its mirror reflection in daylight. They and ε are means over polarisations. The film is free-standing and has that mean ε, and the sunlight is AM1.5G. The sphere is far smaller than the wavelength, and a value for a range is a mean over photon energy. The dip is the lowest clear local minimum from 390 to 750 nm, and its place is only rough.", "Local fields would change ε most for light polarised perpendicular to its layers.", "The lowest plasmon is taken as the first energy at which ε₁ rises through zero with an ε₂ under 2, or under 5 if that zero is sharp. The strongest peak of energy loss can lie far higher."], "values": {"unscreened_plasma_energy_of_free_electrons_eV": 2.24, "least_unscreened_plasma_energy_over_polarisations_eV": 1.16, "polarisation_of_plasmon_and_onset": "across c", "lowest_plasmon_eV": 0.63, "interband_onset_eV": 0.92, "width_of_clear_window_above_plasmon_eV": 0.29, "reflectance_percent": {"450 nm": 38, "550 nm": 38, "633 nm": 33, "650 nm": 33}, "permittivity_at_633_nm": {"ε1": 12, "ε2": 4.6}, "dip_in_reflectance": {"wavelength_nm": 420, "reflectance_percent": 34}, "interband_ε2": {"0.5 eV": 0.0, "0.75 eV": 0.01, "1 eV": 2.6, "1.25 eV": 14, "1.5 eV": 6.9, "2 eV": 4.7, "3 eV": 7.8, "5 eV": 12}, "colour_CIELAB": {"L*": 67, "a*": -4, "b*": -1, "C*": 4}, "sunlight_absorbed_by_an_opaque_piece_percent": 64, "daylight_through_a_10_nm_film_percent": 40, "width_of_hyperbolic_range_eV": 0.22, "absorption_of_a_small_sphere_in_water_um2_per_um3": {"400 to 700 nm": 7.3, "700 to 1350 nm": 4.4}, "mean_interband_ε2_from_800_to_2500_nm": 5.2}, "structure": {"cell": {"a": 3.94, "c": 29.001}, "sites": [["K", "3a", 0, 0, 0], ["Sn", "6c", 0, 0, 0.2095], ["P", "6c", 0, 0, 0.4138]], "relaxed_in": "r²SCAN+rVV10", "starting_structure": "a calculated one, made by putting other elements into a structure from the Materials Project or the Crystallography Open Database and relaxing it with the learned potential PET-OMat"}, "ground_state": {"method": "r²SCAN+rVV10", "program": "dft", "energy_above_hull_meV_per_atom": 0, "magnetic_order": "none"}, "notes_on_the_results": {"notes": ["The free electrons' plasma energy is 2.24 eV (2.6 across c and 1.2 along c). The plasmon is given for light polarised across c, where the crystal conducts best. With the transitions between bands, the lowest plasmon lies at 0.63 eV, where that polarisation's ε₁ rises through zero and ε₂, with the free electrons' part, is 2.6. With such a loss a zero counts only if its width is under a fifth of its energy, and this one's width is 0.09 eV, which depends on the assumed damping. By axis, the lowest plasmons are: 0.63 eV across c and none under 8 eV (a zero at 0.32 eV is too damped) along c.", "Up to 8 eV, the mean ε₂ of the transitions between bands has local peaks of 14 at 1.3 eV, 11 at 2.6 eV, 17 at 3.3 eV and 21 at 3.9 eV. For light polarised across c, the ε₂ of the transitions between bands first reaches 1 at 0.92 eV. It stays under 1 from the plasmon up to 0.92 eV, which is a clear window of 0.29 eV.", "At 633 nm, depending on the polarisation, it reflects 34% across c and 32% along c, a contrast of 2 points.", "Between 0.5 and 5 eV, a small sphere of it in water absorbs with its most prominent peak at 0.59 eV, where its cross-section for each volume is 12 μm² per μm³ and ε is −2.7 + 3.2i for the polarisation that absorbs most. By 5 eV that cross-section has risen further, to 46. The sphere's plasmon needs ε₁ near −3.5 and a small ε₂.", "From 0.36 eV to 0.58 eV the crystal is hyperbolic: ε₁ is negative for one polarisation and positive for another, and in both larger in size than ε₂. The loss matters least at 0.41 eV, where ε is −23 + 9.4i across c and 4.9 + 1.8i along c. Its lower end is set by the positive ε₁, and just beyond it ε is 2.2 + 2.9i along c. Its upper end is set by the negative ε₁, and just beyond it ε is −2.7 + 3.2i across c."]}, "run_times": {"this_property": ["r²SCAN+rVV10 single point with independent-particle optics (5 atoms, 578 k-points, 289-point k-mesh for the optics, 61 bands, k·p interpolation between the k-points): 20 s on 4 vCPUs (Intel Xeon)."]}}